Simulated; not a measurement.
{"formula": "Ag3SnSe2S2", "space_group": "C2", "property": "orbital make-up of the electronic states", "method": {"name": "r²SCAN+rVV10, with Löwdin's projections of the states", "program": "our DFT code", "known_error": "In our tests on 61 crystals, our DFT code and VASP agreed within 0.05 eV on a centre and 1 point on a share nine times in ten, but another choice of orbitals often changes a share by 10 to 60% of itself, and typically moves a centre by 0.1 eV, or by 0.3 for an early metal's d and 0.7 for a metal's p."}, "notes": ["Our DFT code projects the states on free atoms' orbitals, made orthogonal by Löwdin's method, and our own script averages over energy, so counts and shares are approximate.", "A shell's centre is the mean energy of the middle 80% of its filled states, over all its element's atoms, and its marks are the means around their 10% and 90% points. Its count includes its share of the bonds, so a formally empty shell has one too.", "Energies are from the Fermi level, and states are counted down to −12 eV, or −17 for Sn 5s, Sn 5p, Se 4p and S 3p. A shell may have gaps between its marks, so its centre is a mean and needn't be a level. Weight in a distant band can pull a mark far out, and the centre too.", "Densities of states are of both spins, and are converged to about 5%, except beside narrow peaks and in dips. Those at the Fermi level are averaged over about 0.1 eV, so beside a steep edge they take in its tail.", "The rest of the states lies in shells that aren't named, such as most elements' outer s, or in no orbital, as between the atoms. Most metals' empty p shells aren't projected on, so their neighbours' counts and shares take in part of that weight.", "These states are calculated without spin–orbit coupling, which would split Se 4p and Sn 5p."], "structure": {"cell": {"a": 13.087, "b": 5.824, "c": 5.854, "beta": 116.39}, "sites": [["Ag", "2a", 0, 0, 0], ["Ag", "4c", 0.2497, 0.0133, 0.7213], ["Sn", "2b", 0, 0.5169, 0.5], ["Se", "4c", 0.1281, 0.266, 0.8755], ["S", "4c", 0.1193, 0.7558, 0.3771]], "relaxed_in": "r²SCAN+rVV10", "starting_structure": "a calculated one from the Open Quantum Materials Database"}, "values": {"filled_shells": {"Ag 4d": {"electrons_per_atom": 9.7, "centre_eV": -3.46, "lower_mark_eV": -4.6, "upper_mark_eV": -1.5}, "Sn 5s": {"electrons_per_atom": 1.2, "centre_eV": -8.37, "lower_mark_eV": -13.7, "upper_mark_eV": -4.7}, "Sn 5p": {"electrons_per_atom": 2.0, "centre_eV": null, "lower_mark_eV": null, "upper_mark_eV": -1.6}, "Se 4p": {"electrons_per_atom": 4.7, "centre_eV": -2.69, "lower_mark_eV": -5.0, "upper_mark_eV": -0.4}, "S 3p": {"electrons_per_atom": 4.8, "centre_eV": -3.11, "lower_mark_eV": -5.4, "upper_mark_eV": -0.6}}, "states_at_the_fermi_level_per_eV_per_atom": 0.7, "mean_states_per_eV_per_atom_in_ranges_from_the_fermi_level": {"−1.5 to 0 eV": 0.75, "−0.3 to 0 eV": 0.78, "0 to 0.3 eV": 0.39, "0 to 1.5 eV": 0.086}, "shares_at_the_fermi_level_percent": {"Se 4p": 41, "S 3p": 29, "Ag 4d": 27, "Sn 5p": 1, "the rest": 3}, "states_at_the_fermi_level_per_eV_per_atom_of_its_element": {"Ag 4d": 0.5, "Sn 5s": 0.009, "Sn 5p": 0.045, "Se 4p": 1.14, "S 3p": 0.8}}, "ground_state": {"method": "r²SCAN+rVV10", "program": "our DFT code", "energy_above_hull_meV_per_atom": 63, "magnetic_order": "none"}, "notes_on_the_results": {"notes": ["Part of Sn 5p lies far down, among the s bands, which pull its lower mark down to −13.0 eV, and can pull its centre too, which comes out at −5.54 eV, so neither is given as a value.", "Within 1.5 eV of the Fermi level the density of states, per eV and atom and averaged over about 0.1 eV, is highest (1.03) at −0.90 eV. It stays above half of that from −2.28 to +0.08 eV, which reaches beyond those 1.5 eV. Unaveraged, it is under 0.002, as in a gap or a very light band, from about +0.38 to +1.08 eV."]}, "run_times": {"this_property": ["Our DFT code, r²SCAN+rVV10 single point with density of states (8 atoms, 7×7×7 k-mesh, 13×13×13 k-mesh for the density of states): 79 s on 16 vCPUs (AMD EPYC)."]}}